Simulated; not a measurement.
{"formula": "AgCu8Se6", "space_group": "R-3", "property": "electric field gradients and quadrupole couplings", "method": {"name": "r²SCAN", "program": "dft", "known_error": "In our tests on 74 crystals, 83 quadrupole couplings of various elements lay typically 10% from the measured ones, and within 25% four times in five, though small ones can be far off."}, "notes": ["The gradients are for atoms at rest. Vzz is the tensor's principal value of largest size. A coupling is the size of eQVzz/h, for the isotope's tabulated quadrupole moment Q (Stone, IAEA, INDC(NDS)-0833, 2021). A site's number counts its element's sites in the structure's order."], "caution": "Some of these results are doubtful; see the notes after them.", "values": {"sites": {"Ag": {"Vzz_1e21_V_per_m2": -0.79, "asymmetry": 0.0}, "Cu1": {"Vzz_1e21_V_per_m2": 2.93, "asymmetry": 0.0, "Vzz_axis": "along c", "isotope": "63Cu", "quadrupole_coupling_size_MHz": 15.6, "highest_NQR_line_MHz": 7.8}, "Cu2": {"Vzz_1e21_V_per_m2": 2.51, "asymmetry": 0.59, "Vzz_axis": "at 69° to its shortest bond (to Se)", "isotope": "63Cu", "quadrupole_coupling_size_MHz": 13.3, "highest_NQR_line_MHz": 7.04}, "Se": {"Vzz_1e21_V_per_m2": 8.25, "asymmetry": 0.6}}}, "structure": {"cell": {"a": 6.803, "c": 20.821}, "sites": [["Ag", "3a", 0, 0, 0], ["Cu", "6c", 0, 0, 0.4357], ["Cu", "18f", 0.0151, 0.2843, 0.1379], ["Se", "18f", 0.0065, 0.6805, 0.7452]], "relaxed_in": "r²SCAN", "starting_structure": "a calculated one from the Alexandria database"}, "ground_state": {"method": "r²SCAN", "program": "dft", "energy_above_hull_meV_per_atom": 62, "magnetic_order": "none"}, "notes_on_the_results": {"notes": ["By Löwdin's projections, Cu1's d orbitals hold 9.75 electrons, and dxy + dx²−y² − (dxz + dyz)/2 − dz² is −0.10, with z along the axis of Vzz; Cu2's d orbitals hold 9.76 electrons, and dxy + dx²−y² − (dxz + dyz)/2 − dz² is −0.07, with z along the axis of Vzz. These counts move charge from anions to cations, so they compare only between sites with like neighbours, and to about 0.03 electron. A positive imbalance makes Vzz more positive, but uneven p orbitals, which aren't counted, often outweigh it.", "At Ag and Se, a coarser mesh of k-points may change the gradient by up to a quarter, or by 0.04 × 10²¹ V/m² where it is small."]}, "run_times": {"this_property": ["r²SCAN single point with electric field gradients, 2 runs (15 atoms): 23 s (400 k-points) and 24 s (675 k-points) on 16 vCPUs (Intel Xeon).", "r²SCAN single point (15 atoms, 400 k-points): 34 s on 16 vCPUs (Intel Xeon).", "Together these used 22 vCPU-minutes."]}}